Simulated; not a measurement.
{"formula": "Ca3WO5Cl2", "space_group": "Pnma", "property": "band gap", "method": {"name": "HSE06, without phonons or spin–orbit coupling, but for the values that name the coupling", "program": "dft"}, "notes": ["The change that spin–orbit coupling makes to the gap is from HSE06 made self-consistent with it."], "values": {"band_gap_eV": 5.04, "gap_type": "direct", "valence_top_at": "Γ", "conduction_bottom_at": "Γ", "least_direct_gap_eV": 5.04, "band_gap_with_spin_orbit_eV": 5.03, "least_direct_gap_with_spin_orbit_eV": 5.03}, "structure": {"cell": {"a": 11.822, "b": 5.588, "c": 11.127}, "sites": [["Ca", "4c", 0.1394, 0.25, 0.1654], ["Ca", "4c", 0.1659, 0.25, 0.6686], ["Ca", "4c", 0.3403, 0.25, 0.9189], ["W", "4c", 0.3092, 0.25, 0.4148], ["O", "4c", 0.456, 0.25, 0.4101], ["O", "8d", 0.2357, 0.5181, 0.0315], ["O", "8d", 0.2403, 0.5228, 0.8001], ["Cl", "4c", 0.0236, 0.25, 0.4153], ["Cl", "4c", 0.4659, 0.25, 0.7122]], "relaxed_in": "r²SCAN", "starting_structure": "a calculated one from the Materials Project"}, "ground_state": {"method": "r²SCAN", "program": "dft", "energy_above_hull_meV_per_atom": 0, "band_gap_eV": 3.92, "band_gap_with_spin_orbit_eV": 3.9, "magnetic_order": "none"}, "notes_on_the_results": {"on_the_method": {"known_error": "In our tests on 35 oxides of early transition metals to which it gave over 4 eV, HSE06's gap was always wider than the measured one, mostly an edge of absorption, by 1.0 eV on average."}}, "run_times": {"this_property": ["HSE06 single point with band energies (44 atoms, 8 k-points, bands at 4 k-points): 35 s on 32 vCPUs (AMD EPYC).", "HSE06 single point (44 atoms, 6 k-points): 28 s on 16 vCPUs (AMD EPYC).", "HSE06+SOC single point (44 atoms, 6 k-points): 1.8 min on 32 vCPUs (AMD EPYC).", "Together these used 84 vCPU-minutes."]}}